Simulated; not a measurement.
{"formula": "NiMnSe2", "space_group": "P-3m1", "property": "refractive index and optical absorption", "method": {"name": "r²SCAN by independent particles, moved to HSE06's gap, without excitons, local fields, phonons or spin–orbit coupling", "program": "dft", "known_error": "We have no test on magnets, and in our tests on 54 other crystals with direct gaps over 1.2 eV, it missed the refractive index measured below the gap by 3% on average."}, "notes": ["HSE06 can open a false gap in a magnetic chalcogenide, pnictide or intermetallic compound of V, Cr, Fe, Co or Ni that is really a metal, or make a real gap far too wide: in one of our tests three times the measured one.", "The onsets share the error of HSE06's gap. In our tests on 44 magnetic insulators of 3d metals, HSE06 missed the measured gap, mostly an edge of absorption, by 0.7 eV on average, and was usually too wide.", "Coordinates of k are in the reciprocal axes of the conventional cell.", "The remaining notes are on the crystal's structure and ground state.", "r²SCAN's large moments can open a gap in a chalcogenide or pnictide of Fe, Co or Ni that is really a metal, as FeSe is, though a real gap may also be over twice as wide.", "r²SCAN can choose the wrong magnetic order, or give one to a crystal that really has none."], "caution": "Some of these results are doubtful; see the notes after them.", "structure": {"cell": {"a": 3.727, "c": 5.924}, "sites": [["Ni", "1a", 0, 0, 0], ["Mn", "1b", 0, 0, 0.5], ["Se", "2d", "1/3", "2/3", 0.2335]], "relaxed_in": "r²SCAN", "starting_structure": "a calculated one from the Alexandria database"}, "values": {"refractive_index_at_long_wavelengths": 3.48, "electronic_permittivity": 12.1, "refractive_index_at_589_nm": 4.2, "refractive_index_at_589_nm_by_polarisation": {"across c": 4.16, "along c": 4.33}, "birefringence_at_long_wavelengths": 0.037, "birefringence_at_589_nm": 0.172, "abbe_number": null, "onset_of_direct_absorption_at_1_per_μm_eV": 1.7, "onset_above_band_gap_eV": 0.39, "onset_of_direct_absorption_at_10_per_μm_eV": 1.82, "direct_absorption_at_589_nm_per_μm": 26, "efficiency_of_an_ideal_solar_cell_0.5_μm_thick_by_direct_absorption_percent": 20.7}, "ground_state": {"method": "r²SCAN", "program": "dft", "energy_above_hull_meV_per_atom": 12, "magnetic_order": "ferrimagnetic"}, "notes_on_the_results": {"notes": ["Every transition is moved up by 1.13 eV, which makes the least direct gap 1.70 eV, as in HSE06. The band gap in HSE06 is 1.30 eV, and without phonons nothing is absorbed between the two.", "The transition across r²SCAN's least direct gap, at a point near k = (0, 0.26, 0.23), is weak: its Kane energy 2|p|²/m is 0.85 eV, as a mean over polarisations (0.90 across c and 0.73 along c). The first transition at that point whose mean Kane energy is 1 eV or more lies 2.66 eV higher.", "Up to 9 eV, the mean ε₂, smoothed, has peaks of 16 at 2.8 eV and 9.8 at 4.6 eV.", "Light of 589 nm lies above the direct gap, so the index there is the real part of a complex one, which we haven't tested and which can change fast with the wavelength. The mean index rises by 0.0361 from 656 to 486 nm, for an Abbe number of 88.1, which doesn't count, since the crystal absorbs at or near those wavelengths.", "Sunlight (AM1.5G) offers 35.7 mA/cm² above the band gap of 1.30 eV, of which a film 500 nm thick on a mirror, with no reflection at its front, absorbs 22.5 by direct transitions. With only the radiative loss of a perfect absorber with that gap, a film's efficiency would be 20.7%. With so indirect a gap a real film also absorbs with a phonon's help, as silicon does, and could be far more efficient. That is as uncertain as the absorption near the edge.", "The shift exceeds the gap that it corrects, so the strength of the absorption near the edge is uncertain. Where that absorption is strong, the index is uncertain too, even at long wavelengths. In a magnet one shift for all transitions is crude, and those within an ion's own shell, which colour many such crystals, are missing."]}, "run_times": {"this_property": ["HSE06 single point with band energies (4 atoms, 144 k-points, bands at 6 k-points, spin-polarised): 14 s on 16 vCPUs (AMD EPYC).", "r²SCAN single point with independent-particle optics, 2 runs (4 atoms, 700 k-points, spin-polarised): 34 s (1 k-point for the optics, 17 empty bands) and 7.8 min (25 empty bands) on 4 vCPUs (AMD EPYC).", "Together these used 37 vCPU-minutes."]}}